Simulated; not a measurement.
{"formula": "CoGaCr2O6", "space_group": "R3", "property": "surface energy and band edges", "of": {"face": "(0 0 0 1)", "terminations": ["Cr, with 3 O at 0.88 Å beneath it as cut", "Ga, with 3 O at 0.81 Å beneath it as cut"]}, "method": {"name": "r²SCAN+U (U = 2.3 eV on Co and 1 eV on Cr) on a slab", "program": "dft"}, "notes": ["The cut breaks 14.2 Cr–O (2.02 Å) and 14.2 Ga–O (2.09 Å) bonds per nm², for the two new faces together.", "The slab's two sides differ, so its energy and stress are their means, and any pair of numbers is in the order of the terminations.", "With a U, the d or f electrons at a face may have several states, and no other was sought.", "The slab is bare and stoichiometric. A learned potential (PET-OMat) chose its cut.", "The remaining notes are on the crystal's structure and ground state.", "In our tests on oxides, the gap in r²SCAN with a U missed measured ones by 0.5 eV on average, and was about as often too wide as too narrow.", "r²SCAN+U can choose the wrong magnetic order, or give one to a crystal that really has none."], "caution": "Some of these results are doubtful; see the notes after them.", "structure": {"cell": {"a": 4.944, "c": 13.394}, "sites": [["Co", "3a", 0, 0, 0], ["Ga", "3a", 0, 0, 0.4888], ["Cr", "3a", 0, 0, 0.1971], ["Cr", "3a", 0, 0, 0.6915], ["O", "9b", 0.0027, 0.3011, 0.0947], ["O", "9b", 0.0098, 0.6978, 0.5961]], "relaxed_in": "r²SCAN+U (U = 2.3 eV on Co and 1 eV on Cr)", "starting_structure": "a calculated one from the Alexandria database", "slab": {"atoms": 50, "thickness_A": 22.3, "surface_cell": {"a": 4.94, "b": 4.95, "gamma": 120.0}}}, "values": {"mean_surface_energy_J_per_m2": null, "ionisation_energy_eV": null, "electron_affinity_eV": null}, "ground_state": {"method": "r²SCAN+U", "program": "dft", "energy_above_hull_meV_per_atom": 58, "magnetic_order": "ferromagnetic"}, "notes_on_the_results": {"notes": ["As cut, the slab has an electric field inside, from a polar cut or from charge that passes between its sides, and it wasn't relaxed. Another termination of this face needn't have one. Such a field tilts a slab's levels, and makes its energy depend on its thickness. So its figures are unreliable, and none is given as a value."], "on_the_method": {"known_error": "None applies, since it gives no value."}}, "run_times": {"this_property": ["The learned potential PET-OMat, first guess at the structure, which DFT may not use (10 atoms): 14 s on 4 vCPUs (AMD EPYC).", "The learned potential PET-OMat, screening and relaxations of candidate slabs, 5 runs (at most 96 atoms): from 43 s (1 face) to 3.9 min (14 faces) on 16 vCPUs, summing to 9.7 min.", "r²SCAN+U single point, 30 runs (spin-polarised): from 29 s (10 atoms, 336 k-points) to 41 min (60 atoms, 88 k-points, cell with vacuum) on 16 vCPUs, summing to 4.5 h.", "r²SCAN+U single point, 5 runs (10 atoms, spin-polarised): from 80 s (120 k-points) to 97 s (150 k-points) on 4 vCPUs (Intel Xeon), summing to 7.3 min.", "r²SCAN+U single point (120 atoms, 49 k-points, spin-polarised, cell with vacuum): 83 min on 32 vCPUs (Intel Xeon).", "r²SCAN+U relaxation in a fixed cell, 8 runs (spin-polarised, cell with vacuum): from 67 s (30 atoms, 16 k-points, 7 steps) to 33 min (80 atoms, 20 k-points, 7 steps) on 16 vCPUs, summing to 72 min.", "r²SCAN+U single point with band energies, 3 runs (spin-polarised, cell with vacuum): from 9.8 min (50 atoms, 36 k-points, bands at 38 k-points) to 40 min (60 atoms, 88 k-points, bands at 29 k-points) on 16 vCPUs (Intel Xeon), summing to 67 min.", "r²SCAN+U single point with band energies (10 atoms, 100 k-points, bands at 1 k-point, spin-polarised): 74 s on 4 vCPUs (Intel Xeon).", "HSE06 single point with band energies (10 atoms, 100 k-points, bands at 8 k-points, spin-polarised): 48 s on 16 vCPUs (AMD EPYC).", "HSE06 single point, 3 runs (spin-polarised, cell with vacuum): from 12 min (30 atoms, 16 k-points) to 17 min (40 atoms, 15 k-points) on 16 vCPUs, summing to 44 min.", "Together these used 169 vCPU-hours.", "These runs were for 8 cuts of its faces together."]}}